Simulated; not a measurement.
{"title": "The residual resistivity of Al (fcc) with Ti on sites of Al, 5.8 for each 100 of all its sites", "composition, at.%": {"Al": 94.2, "Ti": 5.8}, "the perfect crystal": "Al (fcc), Fm-3m (225)", "series": ["The residual resistivity of Al (fcc) with Ti on sites of Al", "The residual resistivity of Al (fcc) with defects, about 6 for each 100 of all the crystal's sites", "The residual resistivity of metals with Ti on sites of the host, about 6 for each 100 of all the crystal's sites"], "method": "The Kubo–Greenwood formula, summed by our own script on the levels and velocities of plane-wave PAW DFT in VASP 6.6.1, in r²SCAN, PBEsol and LDA, all on structures that PBEsol relaxed at 400 eV on 2×2×2 k-points. Each method has one self-consistent run on each cell, on 8 other inequivalent k-points, at 400 eV, with a Gaussian smearing of 0.1 eV and the PBE PAW datasets Al and Ti_pv. The runs have no spin, and no moments were tried. A periodic cell conducts perfectly by itself, so each one's conductivity, as a mean over directions, was summed with an added scattering rate η of 0.1 to 0.5 eV (a Lorentzian's half width), and fitted to 1/(ρ + aη) + cη. The result is the cells' mean ρ, and the extrapolation is our own. The atoms are at rest, so it leaves out phonons, as well as grain boundaries, surfaces, spin–orbit coupling and localisation beyond the cell.", "structures found by": "Three supercells of different shapes each had 208 Al sites. In each, 12 random Al atoms were replaced by Ti. Each cell was shaken and relaxed on the learned potential PET-MAD, and PBEsol then relaxed its atoms and its cell. The disorder is frozen in, and wasn't annealed. We didn't calculate whether the crystal would hold so much, or would hold it in this form, so a real film may instead have other defects, clusters or a second phase.", "our tests": "We compared about 680 of our results with about 3 defects for each 100 sites, in PBEsol, with the dilute limit by another method and program, which they needn't match exactly. In hosts with ample carriers, about 530 defects with no spin gave a median of 0.99 times that limit, with four fifths between 0.78 and 1.22 times, and all between 0.3 and 2.5. Another 70 weak scatterers, whose limit is under 5 µΩ·cm, gave 0.8 to 2.3 times, and 34 that were run with spin 0.2 to 1.9. In semimetals and other hosts with few carriers, 46 gave 0.1 to 3.3 times. That leaves out the cases that we call unresolved and ten whose guests lay in another place, and no larger amount was compared. The functionals share these errors, so their spread is no bound on them.", "lab check": "This method narrowly passed its lab check on crystals. r²SCAN (or PBEsol, for three with moments) was off by a factor of 1.32 on average, where our limit for passing is 1.35, against the measured residual resistivities of 21 crystals with 2 to 26% of vacancies or solutes. It gave 0.6 to 1.3 times the measured value, but 3.5 times for one nitride whose perfect crystal is unstable. It put in the right order all ten pairs that differ only in amount, and whose measured values differ by over 20%. None had interstitials or exchanged atoms, and none was of NiAl, TiN, Ru, Mo, Rh or Ir.", "results": {"r²SCAN": {"the residual resistivity, in µΩ·cm": 33.7, "the same from each cell alone, µΩ·cm": [35.2, 32.1, 33.9], "the same from η of 0.2 to 0.6 eV, µΩ·cm": 34.5, "the same for the perfect crystal, which should give zero, µΩ·cm": 0.0, "states at the Fermi level, per eV and atom": 0.42, "the perfect crystal's states there": 0.41}, "PBEsol": {"the residual resistivity, in µΩ·cm": 32.6, "the same from each cell alone, µΩ·cm": [34.5, 31.3, 31.9], "the same from η of 0.2 to 0.6 eV, µΩ·cm": 33.4, "the same for the perfect crystal, which should give zero, µΩ·cm": 0.1, "states at the Fermi level, per eV and atom": 0.45, "the perfect crystal's states there": 0.43}, "LDA": {"the residual resistivity, in µΩ·cm": 32.5, "the same from each cell alone, µΩ·cm": [34.6, 31.3, 31.6], "the same from η of 0.2 to 0.6 eV, µΩ·cm": 33.3, "the same for the perfect crystal, which should give zero, µΩ·cm": 0.1, "states at the Fermi level, per eV and atom": 0.45, "the perfect crystal's states there": 0.42}}, "the methods' range, as % of their mean": 4, "the resistivity over the number of defects for each 100 of all the sites, µΩ·cm": {"r²SCAN": 5.8, "PBEsol": 5.7, "LDA": 5.6}, "each element's rough share of the states at the Fermi level within the atoms' spheres, in r²SCAN, %": {"Al": 55, "Ti": 45}, "the relaxed cells, in PBEsol": {"density, g/cm³": 2.9, "the perfect crystal's density, g/cm³": 2.76, "swelling over the perfect crystal with as many sites, % by volume (unsure by 0.5 points or more)": -0.5, "the largest principal strain of any cell against the perfect crystal, at equal volumes, % (unsure by up to 2 points)": 0.6, "rms move of the atoms from their sites, Å": 0.05, "shortest and typical distance from an atom of the first element to the nearest of the second, Å": {"Ti–Ti": [2.83, 3.54], "Ti–Al": [2.74, 2.77], "Al–Al": [2.71, 2.8]}}, "the first cell": {"vectors, Å": [[4.037, -10.048, 9.98], [4.005, -8.044, -11.968], [14.069, 6.026, 0.022]], "atoms, Å": [["Al", 18.08, -4.02, -9.99], ["Al", 18.1, -6.02, -7.98], ["Al", 18.11, -8.04, -5.95], ["Al", 16.1, -12.05, -3.97], ["Al", 18.09, -10.09, -3.93], ["Al", 20.08, -8.08, -3.94], ["Al", 16.07, -14.05, -1.95], ["Al", 20.04, -10.1, -1.95], ["Al", 12.02, -6.02, -9.94], ["Al", 14.07, -4.02, -9.95], ["Al", 16.05, -2.03, -9.99], ["Al", 10.09, -10.08, -7.92], ["Al", 12.05, -8.02, -7.92], ["Al", 14.07, -6.01, -7.96], ["Al", 16.1, -4.01, -7.96], ["Al", 10.03, -12.08, -6.01], ["Al", 12.07, -10.07, -6.0], ["Al", 14.09, -8.02, -5.99], ["Al", 16.1, -6.02, -5.98], ["Al", 18.1, -4.01, -5.92], ["Al", 10.06, -14.04, -4.0], ["Al", 12.05, -12.05, -4.01], ["Al", 14.09, -10.03, -3.99], ["Al", 16.09, -8.05, -3.99], ["Al", 18.11, -6.02, -3.96], ["Al", 10.1, -16.05, -1.99], ["Al", 12.07, -14.05, -1.98], ["Al", 14.08, -12.05, -1.98], ["Al", 16.11, -10.05, -1.93], ["Al", 18.05, -8.02, -1.95], ["Al", 16.13, -12.09, 0.07], ["Al", 18.05, -10.05, -0.01], ["Al", 20.07, -8.06, -0.01], ["Al", 6.07, -8.03, -9.96], ["Al", 8.06, -6.06, -9.94], ["Al", 10.0, -3.98, -9.91], ["Al", 6.01, -10.04, -7.98], ["Al", 8.08, -8.1, -7.93], ["Al", 10.01, -6.04, -7.95], ["Al", 12.06, -3.99, -7.93], ["Al", 14.1, -1.99, -7.92], ["Al", 16.06, -0.02, -8.0], ["Al", 6.01, -12.02, -5.94], ["Al", 8.05, -10.03, -5.95], ["Al", 12.03, -6.01, -5.98], ["Al", 14.07, -3.98, -5.94], ["Al", 16.09, -1.99, -5.9], ["Al", 8.01, -12.03, -3.99], ["Al", 10.1, -10.04, -4.01], ["Al", 12.07, -8.03, -4.0], ["Al", 14.06, -6.06, -3.99], ["Al", 16.06, -4.05, -3.96], ["Al", 8.03, -14.06, -2.0], ["Al", 10.04, -12.04, -1.97], ["Al", 12.06, -10.01, -1.94], ["Al", 14.09, -8.04, -1.93], ["Al", 16.08, -6.06, -1.97], ["Al", 18.09, -4.02, -2.0], ["Al", 8.06, -16.08, -0.02], ["Al", 10.09, -14.06, 0.01], ["Al", 14.1, -10.04, 0.03], ["Al", 18.06, -6.05, 0.02], ["Al", 16.05, -10.05, 1.98], ["Al", 18.04, -8.07, 2.01], ["Al", 4.02, -8.03, -7.96], ["Al", 6.07, -6.03, -7.95], ["Al", 6.02, -8.05, -5.96], ["Al", 8.08, -6.05, -6.01], ["Al", 10.02, -3.99, -6.01], ["Al", 12.03, -1.97, -5.96], ["Al", 14.07, 0.01, -5.92], ["Al", 8.07, -8.11, -4.02], ["Al", 10.04, -6.06, -3.99], ["Al", 12.03, -3.99, -3.96], ["Al", 14.09, -1.97, -3.94], ["Al", 6.0, -12.05, -2.02], ["Al", 8.02, -10.07, -2.01], ["Al", 10.06, -8.07, -1.97], ["Al", 12.04, -6.05, -1.98], ["Al", 14.08, -4.02, -1.98], ["Al", 16.1, -2.0, -1.99], ["Al", 8.0, -12.07, 0.01], ["Al", 10.06, -10.08, 0.02], ["Al", 12.03, -7.99, 0.05], ["Al", 14.08, -6.03, 0.01], ["Al", 16.09, -4.02, 0.0], ["Al", 8.01, -14.09, 1.99], ["Al", 10.06, -12.09, 1.95], ["Al", 12.09, -10.05, 1.94], ["Al", 14.07, -8.0, 1.99], ["Al", 16.08, -6.06, 2.02], ["Al", 18.07, -4.01, 2.01], ["Al", 14.05, -10.05, 3.98], ["Al", 16.06, -8.06, 4.07], ["Al", 18.08, -6.06, 4.04], ["Al", 4.0, -6.02, -5.96], ["Al", 6.04, -4.03, -6.0], ["Al", 8.03, -2.0, -6.05], ["Al", 4.02, -8.04, -3.98], ["Al", 6.1, -6.02, -4.0], ["Al", 8.08, -4.03, -3.98], ["Al", 10.03, -2.02, -3.94], ["Al", 11.99, -0.02, -3.94], ["Al", 14.07, 1.98, -3.93], ["Al", 6.04, -8.07, -2.03], ["Al", 8.08, -6.1, -2.0], ["Al", 10.02, -4.01, -1.99], ["Al", 12.08, -2.0, -1.96], ["Al", 14.09, 0.01, -1.96], ["Al", 6.01, -10.05, 0.02], ["Al", 8.04, -8.09, 0.03], ["Al", 10.02, -6.02, 0.01], ["Al", 12.05, -3.99, -0.01], ["Al", 14.1, -1.96, 0.01], ["Al", 5.98, -12.09, 2.02], ["Al", 8.04, -10.1, 2.02], ["Al", 10.05, -8.03, 2.03], ["Al", 12.05, -5.97, 2.01], ["Al", 14.1, -4.0, 1.98], ["Al", 16.1, -1.96, 1.99], ["Al", 8.03, -12.1, 4.01], ["Al", 10.09, -10.1, 3.96], ["Al", 12.06, -8.03, 4.0], ["Al", 14.09, -6.01, 4.0], ["Al", 16.11, -4.02, 3.98], ["Al", 14.04, -8.04, 6.04], ["Al", 16.09, -6.04, 6.04], ["Al", 18.1, -4.01, 6.02], ["Al", 16.05, 1.97, -5.93], ["Al", 4.0, -4.04, -3.97], ["Al", 6.02, -2.05, -3.98], ["Al", 8.03, -0.03, -3.98], ["Al", 4.05, -6.03, -2.01], ["Al", 6.04, -4.03, -2.02], ["Al", 9.98, -0.05, -1.97], ["Al", 12.03, 1.97, -1.94], ["Al", 14.06, 4.03, -1.94], ["Al", 4.03, -8.0, -0.01], ["Al", 6.1, -6.03, -0.01], ["Al", 8.04, -4.03, -0.05], ["Al", 9.99, -2.04, -0.02], ["Al", 11.99, -0.04, 0.02], ["Al", 14.1, 1.98, 0.01], ["Al", 6.05, -8.02, 2.02], ["Al", 8.07, -6.03, 2.04], ["Al", 10.01, -4.01, 2.01], ["Al", 12.04, -2.02, 2.01], ["Al", 14.09, 0.01, 1.99], ["Al", 6.03, -10.05, 3.99], ["Al", 8.07, -8.08, 4.02], ["Al", 10.05, -5.98, 4.05], ["Al", 12.07, -4.01, 4.01], ["Al", 14.11, -2.0, 3.99], ["Al", 16.07, 0.01, 4.04], ["Al", 6.03, -12.04, 5.98], ["Al", 8.06, -10.08, 5.99], ["Al", 10.07, -8.08, 5.98], ["Al", 12.06, -5.99, 6.0], ["Al", 14.14, -4.03, 5.97], ["Al", 16.1, -2.04, 6.02], ["Al", 12.05, -8.01, 8.01], ["Al", 14.08, -6.0, 8.02], ["Al", 16.08, -4.03, 8.04], ["Al", 2.0, -4.02, -1.98], ["Al", 3.97, -2.01, -2.0], ["Al", 6.05, -0.04, -2.0], ["Al", 4.01, -4.04, -0.02], ["Al", 6.04, -2.05, -0.04], ["Al", 8.01, -0.05, -0.02], ["Al", 10.0, 1.97, 0.03], ["Al", 12.03, 4.02, 0.02], ["Al", 4.02, -6.0, 1.96], ["Al", 6.07, -4.04, 2.01], ["Al", 8.04, -2.02, 2.08], ["Al", 9.99, -0.04, 2.03], ["Al", 12.05, 1.98, 1.97], ["Al", 4.03, -8.02, 3.99], ["Al", 6.07, -6.02, 4.0], ["Al", 10.03, -2.06, 4.05], ["Al", 12.08, 0.01, 4.0], ["Al", 6.06, -8.03, 5.98], ["Al", 8.09, -6.0, 5.97], ["Al", 12.08, -2.03, 5.98], ["Al", 6.06, -10.01, 7.99], ["Al", 8.08, -8.03, 7.95], ["Al", 10.06, -6.01, 7.98], ["Al", 2.02, -1.97, 0.01], ["Al", 4.04, -0.01, -0.02], ["Al", 6.03, 2.02, -0.01], ["Al", 2.01, -4.04, 1.95], ["Al", 4.04, -2.04, 1.98], ["Al", 6.04, -0.04, 2.0], ["Al", 3.98, -4.02, 4.0], ["Al", 4.0, -6.03, 6.02], ["Al", 4.04, -8.04, 8.01], ["Al", 4.03, -8.03, -11.96], ["Ti", 18.04, -12.12, -1.98], ["Ti", 10.11, -8.04, -5.96], ["Ti", 12.08, -12.04, -0.03], ["Ti", 16.06, -8.01, 0.05], ["Ti", 14.09, -12.06, 2.0], ["Ti", 8.01, -4.0, -8.0], ["Ti", 6.02, -10.04, -3.98], ["Ti", 16.09, 0.02, -3.9], ["Ti", 16.11, 0.0, -0.03], ["Ti", 7.99, -2.05, -2.04], ["Ti", 8.05, -4.05, 4.02], ["Ti", 10.09, -4.0, 6.05]]}, "run_times": ["relaxations with the learned potential PET-MAD, and not DFT, 4 runs (208 atoms): 23 to 49 s each on 4 vCPUs (AMD EPYC, Intel Xeon).", "PBEsol relaxation, in VASP, 4 runs (208 atoms): 243 to 806 s each on 32 vCPUs (AMD EPYC, Intel Xeon).", "r²SCAN single point with optical matrix elements, in VASP, 6 runs (208 atoms): 614 to 2,060 s each on 32 vCPUs (AMD EPYC, Intel Xeon).", "PBEsol single point with optical matrix elements, in VASP, 6 runs (208 atoms): 307 to 1,701 s each on 32 vCPUs (AMD EPYC, Intel Xeon).", "LDA single point with optical matrix elements, in VASP, 6 runs (208 atoms): 200 to 1,300 s each on 32 vCPUs (AMD EPYC, Intel Xeon)."]}